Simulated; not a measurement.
{"formula": "MgFe2O4", "space_group": "Imma", "property": "the electronic and static permittivities, Born charges and optical vibrations at Γ", "method": {"name": "the dielectric response, starting from the crystal as relaxed in r²SCAN+D3", "program": "our DFT code", "run_in": "r²SCAN+D3, with HSE06's ε∞", "as_run": ["Our DFT code calculated the vibrations at Γ and the Born charges in r²SCAN+D3, from the forces and the Berry phases with atoms moved, for the relaxed crystal, in its magnetic order. Perturbation theory here doesn't take that functional with spin, so the electronic permittivity is HSE06's, on the same structure. In our tests HSE06's electronic permittivity was 5% below the measured one in MnO, and 7 to 25% below PBEsol+U's in four oxides."], "by_quantity": ["birefringence: HSE06, on the structure from r²SCAN+D3, of the electrons alone, at long wavelengths; in size", "electronic permittivity: HSE06, on the structure from r²SCAN+D3", "refractive index: HSE06, on the structure from r²SCAN+D3, of the electrons alone, at long wavelengths"], "in_general": "Perturbation theory gives the electronic permittivity and, except in most magnets, the Born charges. Where it can't take the ground state's functional, another stands in. Harmonic vibrations give the ions' part. Against measurements, r²SCAN's electronic permittivity was typically 5% off (HSE06's 2%), at worst 31% high or 66% low, and the top frequency 3%. Across 120 crystals, r²SCAN's static permittivity was typically 4% off below 20, and 21% above. Our DFT code gives the electrons' response and force constants. A repeat uses VASP. Our own scripts take slopes where runs give only forces or Berry phases, impose symmetry and sum rules, find the modes, and apply Gonze and Lee's formulas.", "caveats": ["The real crystal is a cubic spinel that is mostly inverse, with Mg and Fe mixed on the octahedral sites. This is an ordered model of the wholly inverse one, in Imma, whose a and b axes lie at 45° to the cube's."]}, "notes": ["Our DFT code calculated the vibrations at Γ and the Born charges in r²SCAN+D3, from the forces and the Berry phases with atoms moved, for the relaxed crystal, in its magnetic order. Perturbation theory here doesn't take that functional with spin, so the electronic permittivity is HSE06's, on the same structure. In our tests HSE06's electronic permittivity was 5% below the measured one in MnO, and 7 to 25% below PBEsol+U's in four oxides."], "caution": "Some of these results are doubtful; see the notes after them.", "structure": {"cell": {"a": 5.874, "b": 5.908, "c": 8.304}, "sites": [["Mg", "4a", 0, 0, 0], ["Fe", "4c", 0.25, 0.25, 0.25], ["Fe", "4e", 0, 0.25, 0.6205], ["O", "8h", 0, 0.0124, 0.2492], ["O", "8i", 0.2414, 0.25, 0.0125]], "relaxed_in": "r²SCAN+D3", "starting_structure": "a guess, made by putting its elements into the structure of NiFe2O4 from the Materials Project"}, "values": {"electronic_permittivity": "4.69 (in HSE06, on the structure from r²SCAN+D3)", "static_permittivity": 15.7, "refractive_index": "2.166 (in HSE06, on the structure from r²SCAN+D3)", "birefringence": "0.075 (in HSE06, on the structure from r²SCAN+D3)", "lowest_optical_vibration_at_Γ_in_cm⁻¹": "132 (in r²SCAN+D3)", "highest_vibration_at_Γ_without_the_longitudinal_shift_in_cm⁻¹": "687 (in r²SCAN+D3)", "highest_vibration_at_Γ_with_the_longitudinal_shift_in_cm⁻¹": 751}, "notes_on_the_results": {"notes": ["Electronic permittivity ε∞, with the ions held: 4.51 along a, 4.72 along b and 4.84 along c, with a mean of 4.69. Well below the gap and above the vibrations, the mean gives a refractive index of 2.166, and the birefringence is 0.075.", "Born charges in e, as means over directions: Mg +2.16 (principal values +1.75, +2.34 and +2.41), Fe1 +4.03 (principal values +3.49, +3.52 and +5.07), Fe2 +3.09 (principal values +2.70, +3.21 and +3.36), O1 −2.46 (principal values −3.44, −2.40 and −1.55), O2 −2.18 (principal values −3.32, −1.83 and −1.38).", "Static permittivity, with the ions free and the cell held: 21.3 along a, 12.0 along b and 13.8 along c, with a mean of 15.7. Of the 11.0 that the ions add to the mean, 2.97 comes from the vibration at 300 cm⁻¹ (kinetic energy 80% O and 16% Fe), 1.59 from that at 145 cm⁻¹ (75% Fe, 14% Mg and 11% O) and 1.34 from that at 379 cm⁻¹ (52% O and 43% Fe). The polar vibrations' mean frequency, weighted by what each adds and taken over inverse squares, is 263 cm⁻¹.", "Optical vibrations at Γ, without the longitudinal shift, run from 132 to 687 cm⁻¹, and number 39. The lowest one's kinetic energy is 87% Fe, and the highest one's 100% O. With the field that a long polar wave brings, the highest frequency in any direction is 751 cm⁻¹, and that vibration's kinetic energy is 76% O and 18% Fe.", "For comparison, the crystal was relaxed again and calculated wholly in PBEsol, with a U of 3.5 eV on Fe, without dispersion forces. Its volume there is 1.6% larger. That gives a mean electronic permittivity of 6.17 and a static one of 16.1, with the lowest vibration at 135 cm⁻¹."], "on_the_method": {"caveats": ["D3's coefficients change steeply with this crystal's size, which may have given it a false cell, energy, modulus or magnetic order."]}}, "run_times": {"this_calculation": ["Our DFT code, r²SCAN+D3 finite-difference Γ-point phonons with their ground state (14 atoms, 144 k-points, spin-polarised): 5.8 min on 16 vCPUs (AMD EPYC).", "Our DFT code, r²SCAN+D3 single point with Berry-phase polarisation, 16 runs (14 atoms, 7×7×7 k-mesh, spin-polarised): 47 s to 3.7 min each on 16 vCPUs, summing to 36 min.", "Our DFT code, HSE06 single point (14 atoms, 4×4×4 k-mesh, spin-polarised): 27 s on 16 vCPUs (AMD EPYC).", "Our DFT code, HSE06 DFPT permittivity and Born charges with their ground state (14 atoms, 4×4×4 k-mesh, spin-polarised): 8.5 min on 32 vCPUs (AMD EPYC).", "Our DFT code, PBEsol+U single point, 2 runs (14 atoms, spin-polarised): 8 s (4×4×4 k-mesh) and 12 s (300 k-points) on 4 vCPUs.", "Our DFT code, PBEsol+U relaxation (14 atoms, 4×4×4 k-mesh, spin-polarised, 5 steps): 10 s on 4 vCPUs (AMD EPYC).", "Our DFT code, PBEsol+U single point with band energies (14 atoms, 300 k-points, bands at 93 k-points, spin-polarised): 39 s on 16 vCPUs (Intel Xeon).", "Our DFT code, PBEsol+U single point with band energies (14 atoms, 300 k-points, bands at 4 k-points, spin-polarised): 12 s on 4 vCPUs (AMD EPYC).", "Our DFT code, PBEsol+U DFPT Γ-point phonons, permittivity and Born charges with their ground state (14 atoms, 5×5×5 k-mesh, 6×6×6 k-mesh for the field's response in a reduced basis, spin-polarised): 6.1 min on 16 vCPUs (Intel Xeon).", "Together these used 18 vCPU-hours."]}}